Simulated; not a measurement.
{"formula": "Pr2(HPO3)3·H2O", "space_group": "P2_1/c", "property": "point defect", "of": {"defect": "Mg on Pr's site", "site": ["Pr", "4e", 0.317, 0.0791, 0.2676]}, "method": {"name": "r²SCAN supercell at one k-point, searched from several starting structures in PBEsol, corrected for its size, and set against HSE06's band edges", "program": "VASP 6.6.1, with our DFT code for the band edges and the permittivity, and pydefect 0.10.1 for the correction", "known_error": "Twenty-four acceptors' levels were 0.26 eV from measured ones on average, and mostly too deep, and localised holes were up to 0.8 eV too deep; formation energies were 0.5 eV off for Schottky and Frenkel pairs, nearly all in halides, and a like calculation of neutral oxygen vacancies was 0.8 eV off."}, "notes": ["Aligned by the mean electrostatic potential, HSE06's valence-band top lies 0.79 eV below r²SCAN's, and its conduction-band bottom 0.37 eV above r²SCAN's, whose gap is 6.26 eV with the supercell's settings. The 4f electrons of Pr are held in the core, so any band edge, level or trapping that they would bring is left out. Unless it is said below, a deep level stays put while those edges move, so its depth changes by that edge's shift.", "Places off the site weren't searched at a charge of −1, and so small an ion may lie lower at one. Only the nearest neighbours are listed, so longer bonds may be left out. HSE06 often makes so wide a gap too narrow, by a few tenths of an eV or, in the widest, by over 2 eV, so levels may lie further from one edge or both than is given, and one just inside the true gap may be missed. The edges' error also passes into the formation energies of charged states, and of those with a shallow or localised carrier.", "The remaining notes are on the crystal's structure and ground state.", "Pr is calculated as trivalent, with its 4f electrons held in the core, so their moment and levels are left out. Its PAW file is pslibrary's, regenerated with an added f projector that was set by agreement with VASP.", "The gap in r²SCAN is usually too narrow, but the 4f levels that are left out, above all Pr's and Tb's, can really lie inside a wide gap, and make the real one narrower still."], "caution": "Some of these results are doubtful; see the notes after them.", "structure": {"cell": {"a": 9.634, "b": 8.048, "c": 13.611, "beta": 113.51}, "sites": [["Pr", "4e", 0.0903, 0.2129, 0.4619], ["Pr", "4e", 0.317, 0.0791, 0.2676], ["H", "4e", 0.1439, 0.7453, 0.3339], ["H", "4e", 0.2784, 0.0713, 0.8298], ["H", "4e", 0.3053, 0.7294, 0.5213], ["H", "4e", 0.3603, 0.0307, 0.7515], ["H", "4e", 0.5026, 0.6077, 0.4794], ["P", "4e", 0.0446, 0.6159, 0.3289], ["P", "4e", 0.2678, 0.6953, 0.1001], ["P", "4e", 0.4447, 0.2489, 0.0542], ["O", "4e", 0.0571, 0.1682, 0.1142], ["O", "4e", 0.0609, 0.0885, 0.2895], ["O", "4e", 0.1398, 0.0362, 0.8797], ["O", "4e", 0.1444, 0.5641, 0.0446], ["O", "4e", 0.1924, 0.6718, 0.6435], ["O", "4e", 0.3362, 0.1894, 0.1052], ["O", "4e", 0.3447, 0.1165, 0.7973], ["O", "4e", 0.3431, 0.1557, 0.4529], ["O", "4e", 0.4115, 0.6185, 0.181], ["O", "4e", 0.4179, 0.6597, 0.8707]], "relaxed_in": "r²SCAN", "starting_structure": "a measured one from the Crystallography Open Database"}, "values": {"host_band_gap_eV": 7.43, "stable_charges": [0, -1], "further_charges_may_be_stable": true, "transition_levels": [{"charges": "0/-1", "above_valence_band_eV": 1.76, "below_conduction_band_eV": 5.67, "kind": "hole localised at the defect"}], "formation_energy_with_fermi_level_at_valence_band_top_eV": {"+1": 4.14, "0": 3.35, "-1": 5.1}, "formation_energy_with_fermi_level_in_mid_gap_eV": 1.39, "growth_for_these_energies": {"chemical_potentials_from_elements_at_0_K_eV": {"Mg": -4.16, "Pr": -6.57}, "in_equilibrium_with": ["the phases into which the crystal would decompose, in its place", "solid PH₃ from our own calculations", "solid (H₃PO₄)₂·H₂O from the Materials Project", "solid PrPO₄ from the Materials Project", "solid MgH₂P₂O₇ (structure by analogy)"]}, "unpaired_electrons_outside_4f_shells": {"0": 1, "-1": 0}, "capture_of_a_carrier": {"charge_before": 0, "captures": "electron", "zero_phonon_line_eV": 5.67, "relaxation_energy_eV": 1.75, "mean_phonon_energy_meV": 92, "huang_rhys_factor": null, "classical_barrier_to_nonradiative_capture_eV": 2.19, "emission_peak_if_radiative_eV": 3.92, "emission_width_at_300_K_eV": 0.97}}, "ground_state": {"method": "r²SCAN", "program": "our DFT code", "energy_above_hull_meV_per_atom": 29, "magnetic_order_without_4f_moments": "none"}, "notes_on_the_results": {"notes": ["Charges from +3 to −1 were calculated, in a supercell of 160 atoms whose images lie 12.6 Å apart. There, at one mean-value k-point, away from Γ, VASP relaxed 18 defect structures with PBEsol, and then, with r²SCAN, the best at each charge that the defect held. A relaxation stops, often at its first step in the second functional, once it is predicted to gain under 4 meV more in the first or 8 meV in the second, and that gain is counted. One that runs out of steps may have up to 50 meV left. The size correction (after Kumagai and Oba) uses a static permittivity of 6.5 to 7.5 by axis. Of two sites it is on the one that is lowest at a charge of −1, by 0.05 eV in PBEsol. Its other charges were started only there, and on another site its levels may differ.", "At the level (0/−1) the hole is localised on a pair of O that were 2.78 Å apart. Its energy is taken from the orbital that it empties, in the distorted cell with that orbital filled, since r²SCAN would spread it out, and moves with the valence-band top from r²SCAN to HSE06. It isn't known whether the defect can turn positive, since no starting structure put a second hole into the first one's distortion.", "At a charge of −1, it has 5 O at 1.99 to 2.58 Å, where Pr had 8 O at 2.35 to 2.64 Å, and lies 0.7 Å off the site. At a charge of 0 the defect has the localised hole. It is shared by two O, which close from 2.78 to 2.20 Å and hold 52% and 36% of its orbital.", "At a charge of +1 it or the atoms near it can rearrange, but the best such structure that was found misses being stable by 0.79 eV where it comes nearest: it has 6 O at 2.00 to 2.50 Å, where Pr had 8 O at 2.35 to 2.64 Å, and lies 0.7 Å off the site, and one O atom has moved 1.7 Å towards the defect's site.", "By these energies the crystal can't form from H₂ and O₂ at 1000 K and 1 bar (−0.71 eV for H and −1.10 eV for O), so, of the growths that its competing phases allow, the one that needs the least of those gases is taken, whether or not it is the best. These energies put the crystal 29 meV per atom above its competing phases of other formulas, which is within the functional's error, so it is taken as level with them, which narrows the chemical potentials' range or fixes them.", "At a charge of 0 the defect can capture an electron from the conduction-band bottom, which frees 5.67 eV. The atoms then move, by 5.1 amu^½ Å in mass-weighted distance, and give 1.75 eV to phonons, so the emission peaks at 3.92 eV. Of that relaxation, 0.32 eV is the correction for the cell's size, mostly for the ions' polarisation beyond it. The motion and its forces are only those within the cell. By the forces that set off that motion, the phonons' mean energy is 92 meV, and so the Huang–Rhys factor is 19. That makes the band 0.95 eV wide at half its height in the cold, and 0.97 eV at 300 K. The two states' parabolas cross 2.2 eV up, which is the classical barrier to capture without light. Any error in HSE06's gap passes into these energies. Stiff modes rule the phonons' mean energy, and far softer ones the atoms' motion, so that Huang–Rhys factor can't be trusted. The electron is taken from its band's edge, though by this method it first traps itself in this crystal, by 0.98 eV, which would lower the zero-phonon line by as much. In our tests in GaN, this method's emission peaks were 0.15 to 0.9 eV too low.", "By this method a hole also traps itself in the perfect crystal, by 0.99 eV, so no more than the rest of its depth binds it to the defect.", "With the Fermi level less than 2.32 eV below the conduction-band bottom its energy is below zero, so it would form until it had pushed the Fermi level back."]}, "run_times": {"this_property": ["Our DFT code, r²SCAN single point (80 atoms, 12 k-points): 16 s on 16 vCPUs (Intel Xeon).", "Our DFT code, HSE06 single point with band energies (80 atoms, 9 k-points, bands at 2 k-points): 4.7 min on 32 vCPUs (Intel Xeon).", "Our DFT code, r²SCAN single point with band energies (80 atoms, 24 k-points, bands at 4 k-points): 43 s on 16 vCPUs (Intel Xeon).", "Our DFT code, r²SCAN DFPT Γ-point phonons, permittivity and Born charges with their ground state (80 atoms, 12 k-points): 75 min on 16 vCPUs (AMD EPYC).", "pydefect, finite-size charge corrections, 31 runs: 2 to 4 s each on 4 vCPUs, summing to 89 s.", "Its runs, timed or not, include those on the perfect crystal, and any on an element, but not those behind its hull of competing phases."]}}